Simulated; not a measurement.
{"fragment": "H2O", "formula": "H2O", "covered_by": "Si*, 25 in the cell, or 15.8 a nm²", "face": "PtSi(011)", "about": "Part of a network of reactions for the thermal atomic layer deposition of PtSi on itself. The slab was cut from the crystal at rev-vdW-DF2's lattice (a = 5.657, b = 3.626, c = 5.967 Å), and is 8.2 Å thick, with its lowest 50% of atoms held and Si outermost. In rev-vdW-DF2 it had the lowest surface energy of 37 endings of 9 low-index faces that aren't polar, each in its smallest cell, at chemical potentials midway between those of the film's equilibria with its two neighbouring solids. In rev-vdW-DF2's tests of this slab with Cl, CO and an adatom, a finer k-mesh than the energies' moved an energy of adsorption by up to 0.02 eV (1.4%), and more held layers by 0.11 eV (9.7%), where the percentages are of those energies' mean size.", "method": "Plane-wave PAW DFT in our DFT code. rev-vdW-DF2 made the structures and vibrations, from starts that learned potentials proposed, and r²SCAN+rVV10, optB88-vdW and RPBE are single points on those structures. optB88-vdW is close kin to rev-vdW-DF2, so their agreement shows little. RPBE has no dispersion, so it binds large fragments too weakly, to the slab and to each other. A star marks what is adsorbed. Energies are electronic, with no zero-point energy unless they say so. PET-MAD ran with D3 dispersion. The slab is Pt48Si48, with its lowest 48 atoms held, in a cell of 1.58 nm² by 27.5 Å, with a dipole correction. Its k-mesh is 2×2 shifted for structures and 2×2 shifted for energies, which are extrapolated from a Gaussian smearing of 0.2 eV. Each energy had a search for lower electronic states. rev-vdW-DF2's also tested for a magnet, and the other methods have spin only where it found one. In a bond or a structure the slab's atoms are marked (s) and the layer's (l), and z is from the slab's highest atom under the layer alone. Atoms count as bonded within 1.22 times the sum of their covalent radii plus 0.1 Å, and hollows of different stacking aren't told apart. Wavenumbers are with the slab held still, so by the reduced mass the stretch of a bond to one of its atoms is too low, by up to about half where that atom is much the lighter. The layer is held still too, so the stretch of a heavy atom's bond to one of its light atoms can be several times too low. The layer serves as the surface. Its atoms stay near their places in the lowest arrangement found in which all touch the slab, and none of the slab's moves by over about 1.8 Å. Each energy is taken against that layer alone. Whatever the equation names is added to the whole layer. Whether such a layer would form, or last at a process's temperature, isn't tested here.", "the_layer_alone_in_rev-vdW-DF2": {"copies_by_their_bonds": {"Si to 1 Pt and 1 Si": 13, "Si to 1 Si": 7, "Si to 1 Pt and 2 Si": 2, "Si to 2 Pt and 1 Si": 2, "no bond to the slab": 1}, "contacts_of_bonding_length_between_copies": {"Si–Si": 39}, "it_rebuilds_the_face": "It moves atoms of the slab by up to about 0.8 Å."}, "known_errors": ["Against 9 binding energies of H, O and small molecules on Ru, Rh and Ir, derived from measurements, the mean absolute error was 0.33 eV (29% of the mean size) in rev-vdW-DF2, 0.49 (43%) in r²SCAN+rVV10, 0.33 (29%) in optB88-vdW and 0.29 (25%) in RPBE. In rev-vdW-DF2, all of them were too strong. RPBE's error is mostly that of NH₃ and two alkanes, which it binds too weakly or not at all. In rev-vdW-DF2, 7 differences between them of over 0.2 eV (0.61 on average) were 25% off, and 100% had the right sign. So rev-vdW-DF2 missed our pass mark (0.2 eV and 25%, with differences under 50% off and 85% right in sign). Trends between faces are barely tested. No measured case had a halogen, a precursor or a large ligand, or was on Mo or a compound.", "That check is of clean faces. Among spectators only two values were checked, water's binding among O on Ru and CO's barrier to burning among O on Rh (with 0.44 of a layer, against the measured 0.5), and the mean absolute error was 0.18 eV (20% of the mean size) in rev-vdW-DF2, 0.33 (37%) in r²SCAN+rVV10, 0.18 (21%) in optB88-vdW and 0.27 (30%) in RPBE. These are too few for a pass.", "A lower arrangement may exist. A fragment that is no step's reactant has seldom had such a start.", "Of 161 random states and tops on covered faces, a search twice as long from another seed found one lower by over 0.1 eV for 29 (18%), by 1.12 eV at most, and only a higher one for 25. It found one for 1 of the 2 that had none.", "In 14 random cases with no spin in the narrower cells, VASP's r²SCAN+rVV10 gave the saddles' heights over their two ends within 0.008 eV of this program's on average (1.0% of their mean size), and 0.04 eV at worst."], "search": "The learned potential PET-MAD relaxed 32 starts, and then 16 changes to the lowest. Another learned potential relaxed the lowest again, with more starts. DFT relaxed 5 of the proposed structures.", "reaction": "H2O(g) → H2O*", "its_energy_eV": {"covered": {"rev-vdW-DF2": -0.3, "r²SCAN+rVV10": -0.3, "optB88-vdW": -0.31, "RPBE": 0.12, "range": "0.43 eV, 167% of their mean size (0.01 eV without RPBE)", "signs": "differ, but only by RPBE's"}, "clean": {"rev-vdW-DF2": -0.53, "r²SCAN+rVV10": -0.71, "optB88-vdW": -0.5, "RPBE": -0.16}}, "rise_from_the_clean_face_eV": {"rev-vdW-DF2": 0.24, "r²SCAN+rVV10": 0.41, "optB88-vdW": 0.19, "RPBE": 0.28, "range": "0.22 eV, 79% of their mean size (0.22 eV without RPBE)", "signs": "agree"}, "in_rev-vdW-DF2": {"bonded": "O to 1 Si", "bonded_on_the_clean_face": "O to 1 Si", "bonds_to_the_slab_Å": {"O1–Si(l)": [2.05]}, "own_bonds_Å": {"O1–H2": 1.0, "O1–H3": 0.98}, "bader_charge_e": -0.06, "bader_charges_e": {"O1": -1.2, "H2": 0.56, "H3": 0.58}, "work_function_eV": {"the_layer_alone": 4.58, "with_it": 4.25}, "wavenumbers_cm-1": "104 139 220 283 593 737 1538 3099 3586", "structure_Å": "O1 0.00 0.00 4.00; H2 0.91 -0.38 3.81; H3 -0.52 -0.71 4.43; Si(l) -0.78 0.53 2.18"}, "doubts": ["Some of these results are doubtful; see the notes after them."], "notes_on_the_results": {"doubts": ["H2O* moves distant atoms of the slab or the layer by up to 0.56 Å, so its energy may include a change of the face itself."]}, "run_times": ["a search for a fragment's layers with the learned potential PET-MAD (124 atoms): 2,722 s on 16 vCPUs (AMD EPYC).", "anneals by molecular dynamics, and relaxations with a learned potential, and not DFT (121 atoms): 119 s on one shared H100.", "relaxations with a learned potential, and not DFT, 2 runs (121 to 124 atoms): 1 to 15 s each on one shared H100.", "rev-vdW-DF2 relaxation of a slab in our DFT code, 10 runs (121 to 124 atoms): 138 to 627 s each on 16 vCPUs (AMD EPYC, Intel Xeon).", "rev-vdW-DF2 single point on a slab in our DFT code, with a search for lower electronic states, 5 runs (121 to 124 atoms): 43 to 651 s each on 16 vCPUs (AMD EPYC, Intel Xeon).", "a search for a fragment's poses with the learned potential PET-MAD (124 atoms): 280 s on 16 vCPUs (AMD EPYC).", "r²SCAN+rVV10 single point on a slab in our DFT code, with a search for lower electronic states, 2 runs (121 to 124 atoms): 190 to 398 s each on 16 vCPUs (AMD EPYC, Intel Xeon).", "optB88-vdW single point on a slab in our DFT code, with a search for lower electronic states, 2 runs (121 to 124 atoms): 41 to 156 s each on 16 vCPUs (AMD EPYC, Intel Xeon).", "RPBE single point on a slab in our DFT code, with a search for lower electronic states, 2 runs (121 to 124 atoms): 62 to 81 s each on 16 vCPUs (Intel Xeon).", "rev-vdW-DF2 force constants of an adsorbate by finite differences in our DFT code (124 atoms): 417 s on 16 vCPUs (AMD EPYC)."]}